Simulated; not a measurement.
{"formula": "YNi4As", "space_group": "Cmmm", "property": "relaxed structure and formation energy", "method": {"name": "r²SCAN", "program": "dft", "known_error": "On alloys and other crystals with few anions or none in our tests, it missed measured formation enthalpies by 0.05 eV per atom and volumes by 1.5% on average. Its competing phases and elements may have used any of our builds. Put on one zero, their energies agreed within 0.13 meV per atom in nine of ten, but about one magnetic run in fifty ended in another state."}, "notes": ["A learned potential took the relaxation's first steps, and DFT finished it. No distortion of lower symmetry was looked for, except any that an order of spins or orbitals brings, so the crystal may be unstable against one.", "The hull is built from a list of measured and predicted phases of these elements, in the same method. Most of those were relaxed by a learned potential and then loosely by DFT, which in a few left the potential's cell as it was.", "In our tests the cohesive energies of 22 transition metals missed by 0.4 eV per atom on average, and a compound carries its elements' errors in proportion.", "The states at the Fermi level are averaged over about 0.1 eV.", "A label such as Ni1 counts that element's sites, in the structure's order.", "The formation energy is relative to hcp Y (ferromagnetic in r²SCAN, unlike the real metal; the moments lower that metal by about 40 meV per Y atom), ferromagnetic fcc Ni and black As (not its usual form).", "Our list of phases has no other structure of this formula, so none was compared."], "structure": {"cell": {"a": 5.01, "b": 8.264, "c": 3.97}, "sites": [["Y", "2a", 0, 0, 0], ["Ni", "4f", 0.25, 0.25, 0.5], ["Ni", "4i", 0, 0.3353, 0], ["As", "2c", 0.5, 0, 0.5]], "relaxed_in": "r²SCAN", "before_relaxation": {"source": "a calculated one, made by putting other elements into a structure from the Materials Project or the Crystallography Open Database and relaxing it with the learned potential PET-OMat", "space_group": "Cmmm", "cell": {"a": 5.025, "b": 8.341, "c": 4.012}, "sites": [["Y", "2a", 0, 0, 0], ["Ni", "4f", 0.25, 0.25, 0.5], ["Ni", "4i", 0, 0.3335, 0], ["As", "2c", 0.5, 0, 0.5]]}}, "values": {"formation_energy_eV_per_atom": -0.495, "energy_above_hull_meV_per_atom": 110, "cohesive_energy_eV_per_atom": 4.76, "band_gap_eV": 0.0, "states_at_fermi_level_per_eV_per_atom": 0.69, "unenhanced_sommerfeld_coefficient_mJ_per_K2_per_mol_of_atoms": 1.61, "density_g_per_cm3": 8.05, "volume_Å3_per_atom": 13.7, "magnetic_order": "none", "dimensions_of_bonding": 3, "is_polar": false, "nearest_neighbours_Å": {"Ni–As": 2.41, "Y–Ni": 2.77}, "neighbours": {"Y": "14 Ni (2 at 2.77, 4 at 2.85 and 8 at 3.13 Å) and 4 As at 3.20 Å", "Ni1": "2 As at 2.42 Å, 6 Ni (4 at 2.45 and 2 at 2.50 Å) and 4 Y at 3.13 Å", "Ni2": "2 As at 2.41 Å, 7 Ni (4 at 2.45, 1 at 2.72 and 2 at 2.87 Å) and 3 Y (1 at 2.77 and 2 at 2.85 Å)", "As": "8 Ni (4 at 2.41 and 4 at 2.42 Å) and 4 Y at 3.20 Å [AsNi₈Y₄ icosahedron]"}, "shortest_distances_of_other_pairs_Å": {"Y–Y": 3.97}, "lowest_mixture_of_other_formulas": [{"formula": "Ni", "share_of_atoms": 0.667}, {"formula": "YAs", "space_group": "Fm-3m", "share_of_atoms": 0.333, "formation_energy_eV_per_atom": -1.816, "structure_is_from": "the Materials Project"}], "energy_above_that_mixture_meV_per_atom": 110}, "notes_on_the_results": {"notes": ["Through its 4 As, Y shares edges with 4 Y, and corners with 4 Y (Y–As–Y 180°). That count leaves out Ni.", "No lower state came from starting with parallel or opposed spins."]}, "run_times": {"relaxation_and_ground_state": ["The learned potential PET-OMat, first guess at the structure, which DFT may not use (6 atoms): 10 s on 4 vCPUs (AMD EPYC).", "r²SCAN single point, 10 runs: from 10 s (6 atoms, 120 k-points, spin-polarised) to 22 s (12 atoms, 180 k-points, spin-polarised, light settings) on 4 vCPUs (AMD EPYC), summing to 2.3 min.", "r²SCAN single point (12 atoms, 180 k-points, spin-polarised, light settings): 11 s on 16 vCPUs (AMD EPYC).", "r²SCAN relaxation (6 atoms, 504 k-points, 6 steps): 19 s on 4 vCPUs (AMD EPYC).", "r²SCAN relaxation (6 atoms, 1,100 k-points, 4 steps): 12 s on 16 vCPUs (AMD EPYC).", "r²SCAN single point with band energies (6 atoms, 576 k-points, bands at 428 k-points): 7 s on 16 vCPUs (AMD EPYC).", "Together these used 19 vCPU-minutes."]}}